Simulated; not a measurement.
{"formula": "HfCoZn", "space_group": "Cmcm", "property": "electric field gradients and quadrupole couplings", "method": {"name": "r²SCAN", "program": "dft", "known_error": "In our tests on 74 crystals, 83 quadrupole couplings of various elements lay typically 10% from the measured ones, and within 25% four times in five, though small ones can be far off."}, "notes": ["The gradients are for atoms at rest. Vzz is the tensor's principal value of largest size. A coupling is the size of eQVzz/h, for the isotope's tabulated quadrupole moment Q (Stone, IAEA, INDC(NDS)-0833, 2021).", "Spin–orbit coupling is left out, which can move the gradients at and beside Hf. In our tests it moved some heavy elements' by next to nothing, and Bi's in Bi₂Se₃ by over half."], "caution": "Some of these results are doubtful; see the notes after them.", "values": {"sites": {"Hf": {"Vzz_1e21_V_per_m2": 11.9, "asymmetry": 0.55, "isotope": "177Hf", "quadrupole_coupling_size_MHz": 967, "highest_NQR_line_MHz": 201}, "Co": {"Vzz_1e21_V_per_m2": -1.32, "asymmetry": 0.81, "Vzz_axis": "along b (towards a neighbouring Hf)", "isotope": "59Co", "quadrupole_coupling_size_MHz": 13.4, "highest_NQR_line_MHz": 2.67}, "Zn": {"Vzz_1e21_V_per_m2": 8.16, "asymmetry": 0.44, "isotope": "67Zn", "quadrupole_coupling_size_MHz": 24.1, "highest_NQR_line_MHz": 6.97}}}, "structure": {"cell": {"a": 3.981, "b": 8.879, "c": 5.027}, "sites": [["Hf", "4c", 0, 0.2914, 0.25], ["Co", "4c", 0, 0.5965, 0.25], ["Zn", "4a", 0, 0, 0]], "relaxed_in": "r²SCAN", "starting_structure": "a calculated one from the Alexandria database"}, "ground_state": {"method": "r²SCAN", "program": "dft", "energy_above_hull_meV_per_atom": 0, "magnetic_order": "none"}, "notes_on_the_results": {"notes": ["By Löwdin's projections, Co's d orbitals hold 8.03 electrons, and dxy + dx²−y² − (dxz + dyz)/2 − dz² is −0.08, with z along the axis of Vzz. These counts move charge from anions to cations, so they compare only between sites with like neighbours, and to about 0.03 electron. A positive imbalance makes Vzz more positive, but uneven p orbitals, which aren't counted, often outweigh it.", "At Hf and Zn, a coarser mesh of k-points may change the gradient by up to a quarter, or by 0.04 × 10²¹ V/m² where it is small.", "Where the asymmetry is near 1, Vzz's sign and axis say little."]}, "run_times": {"this_property": ["r²SCAN single point with electric field gradients (6 atoms, 4,320 k-points): 25 s on 16 vCPUs (AMD EPYC).", "r²SCAN single point with electric field gradients (6 atoms, 2,058 k-points): 42 s on 4 vCPUs (AMD EPYC).", "r²SCAN single point (6 atoms, 1,120 k-points): 38 s on 4 vCPUs (AMD EPYC).", "Together these used 12 vCPU-minutes."]}}